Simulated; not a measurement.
{"formula": "YTiS3", "space_group": "Pnma", "property": "electric field gradients and quadrupole couplings", "method": {"name": "r²SCAN", "program": "dft", "known_error": "In our tests on 74 crystals, none a known magnet or with a U, 83 quadrupole couplings lay typically 10% from the measured ones, but small ones can be far off, and in four salts with nearly degenerate d orbitals Fe's Mössbauer splittings were mostly 1.6 to 3 times too large."}, "notes": ["The gradients are for atoms at rest. Vzz is the tensor's principal value of largest size. A coupling is the size of eQVzz/h, for the isotope's tabulated quadrupole moment Q (Stone, IAEA, INDC(NDS)-0833, 2021). A site's number counts its element's sites in the structure's order.", "The gradients are those of the magnetic state, whose order, uneven filling of the orbitals or slight distortion can give a site a gradient or an asymmetry that the structure's symmetry forbids. Where it makes a site's atoms differ, the largest is given. An NQR line leaves out the hyperfine field of that order, which would split it.", "The remaining notes are on the crystal's structure and ground state.", "Without a U, r²SCAN can turn an insulating sulfide or selenide with moments into a metal, as r²SCAN did GaV₄S₈ in our tests, though most such metals had no gap in HSE06 either.", "r²SCAN can give a metal moments that are too large, or that the real one lacks, and can choose the wrong order."], "caution": "Some of these results are doubtful; see the notes after them.", "values": {"sites": {"Y": {"Vzz_1e21_V_per_m2": -6.11, "asymmetry": 0.38}, "Ti": {"Vzz_1e21_V_per_m2": 3.86, "asymmetry": 0.8, "Vzz_axis": "at 32° to its shortest bond (to S)", "isotope": "49Ti", "quadrupole_coupling_size_MHz": 23.1, "highest_NQR_line_MHz": 4.6}, "S1": {"Vzz_1e21_V_per_m2": -2.2, "asymmetry": 0.79, "isotope": "33S", "quadrupole_coupling_size_MHz": 3.69, "highest_NQR_line_MHz": 2.03}, "S2": {"Vzz_1e21_V_per_m2": -3.03, "asymmetry": 0.36, "isotope": "33S", "quadrupole_coupling_size_MHz": 5.09, "highest_NQR_line_MHz": 2.6}}}, "structure": {"cell": {"a": 6.927, "b": 9.194, "c": 6.226}, "sites": [["Y", "4c", 0.1026, 0.25, 0.4532], ["Ti", "4a", 0, 0, 0], ["S", "4c", 0.4614, 0.25, 0.6369], ["S", "8d", 0.1863, 0.5625, 0.6747]], "relaxed_in": "r²SCAN", "starting_structure": "a calculated one from the Alexandria database"}, "ground_state": {"method": "r²SCAN", "program": "dft", "energy_above_hull_meV_per_atom": 43, "magnetic_order": "ferromagnetic"}, "notes_on_the_results": {"notes": ["At Y, S1 and S2, a coarser mesh of k-points may change the gradient by up to a quarter, or by 0.04 × 10²¹ V/m² where it is small.", "Where the asymmetry is near 1, Vzz's sign and axis say little."]}, "run_times": {"this_property": ["r²SCAN single point with electric field gradients, 2 runs (20 atoms, spin-polarised): 98 s (240 k-points) and 2.1 min (480 k-points) on 16 vCPUs (Intel Xeon)."]}}